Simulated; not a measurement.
{"formula": "KEuPS4", "space_group": "P2_1/m", "property": "band gap", "method": {"name": "HSE06, without phonons or spin–orbit coupling", "program": "our DFT code", "known_error": "In our tests on three rock-salt chalcogenides of divalent europium, HSE06's gap was 1 to 1.5 eV narrower than the measured one, and we have no test on its other compounds."}, "notes": ["The least direct gap is taken within one spin.", "With divalent europium this gap depends on the code: VASP's is usually about 0.3 eV narrower than our DFT code's.", "HSE06 with spin–orbit coupling isn't set up here for magnets.", "Coordinates of k are in the reciprocal axes of the conventional cell.", "The remaining notes are on the crystal's structure and ground state.", "r²SCAN can make the volume of a compound of divalent Eu 5% too small.", "r²SCAN puts europium's filled 4f states too high, so the real gap may be much wider than r²SCAN's.", "r²SCAN+rVV10 can choose the wrong magnetic order, or give one to a crystal that really has none."], "caution": "The crystal's structure or ground state is in some doubt; see the notes after the results.", "values": {"band_gap_eV": 2.14, "gap_type": "indirect", "valence_top_at": "Γ", "conduction_bottom_at": "zone-boundary point k = (0.5, 0, 0)", "least_direct_gap_eV": 2.17, "least_direct_gap_at": "zone-boundary point k = (0.5, 0, 0)", "band_gap_with_spin_orbit_eV": null}, "structure": {"cell": {"a": 6.431, "b": 6.578, "c": 8.657, "beta": 107.92}, "sites": [["K", "2e", 0.2075, 0.25, 0.4254], ["Eu", "2e", 0.279, 0.25, 0.9576], ["P", "2e", 0.698, 0.25, 0.8005], ["S", "2e", 0.864, 0.25, 0.0452], ["S", "2e", 0.9032, 0.25, 0.6626], ["S", "4f", 0.503, 0.5017, 0.2466]], "relaxed_in": "r²SCAN+rVV10", "starting_structure": "a calculated one from the Open Quantum Materials Database"}, "ground_state": {"method": "r²SCAN+rVV10", "program": "our DFT code", "energy_above_hull_meV_per_atom": 0, "band_gap_eV": 0.42, "magnetic_order": "ferromagnetic", "kind_of_order_is_decided_in_this_method": false}, "notes_on_the_results": {"notes": ["Both edges belong to the majority spin.", "The remaining notes are on the crystal's structure and ground state.", "The magnetic order is undecided, since the lowest states are too close to rank with confidence."]}, "run_times": {"this_property": ["Our DFT code, HSE06 single point with band energies (14 atoms, 24 k-points, bands at 5 k-points, spin-polarised): 53 s on 16 vCPUs (Intel Xeon)."]}}